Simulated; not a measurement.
{"material": "amorphous SiO₂/largely crystalline HfO₂ with an oxide layer of 75% Zr and 25% Y", "family": "dipole layers between amorphous silica and largely crystalline hafnia", "design": {"dopant": "Y", "codopant": "Zr", "share": 75}, "added_cations_1e14_per_cm2": {"Y": 1.81, "Zr": 5.44}, "method": "Learned potentials made this structure. NEP89 quenched the two films, and PET-MAD relaxed them, and then, with every mass set to 25 u, melted the middle of the stack at 5000 K, held it at 3200 K for 4.5 ps, cooled it to 1400 K in 9 ps and then to 100 K, and relaxed it. r²SCAN at 500 eV (PAW, Γ point, dipole correction) then relaxed it for up to 12 steps, towards 0.12 eV/Å. Atoms tagged 0 stayed where the potentials put them, and those tagged 2 moved as one body. The undoped stacks' and crystalline oxides' values were calculated beforehand in the DFT code, with the same PAW files. A threshold shift is the vacuum step of a blank, which is the same stack with a layer of HfO₂, less this stack's.", "check_against_measurements": "This method missed its check: for six elements, differences between mean shifts were 0.32 V off, where 0.25 was allowed and predicting no change gives 0.44. That supports a large change's direction, and not its size. The other quantities are unchecked. Measured with Y alone, in other stacks: −0.14 V for 0.1 nm of its oxide, and −0.22 V for 0.7 nm (Zheng et al., IEEE Transactions on Electron Devices, 2022). No measured shift was compared for Zr.", "limits": "There is no silicon channel, gate metal or fixed charge, and the layer was put at the interface by hand. The potentials have no explicit long-range electrostatics. PET-MAD's energies favour large dipoles more than r²SCAN's do, so it probably exaggerates differences between layers. The slab's free faces can set its gap. The melt's height is fixed by an assumed volume for each oxide, which the added thickness mostly repeats.", "note": "This is one small glass. Its step scatters from glass to glass by 0.6 to 1.2 V, depending on the layer, so only the mean of many is a prediction. A state's shares are as the DFT code divides it among the atoms, and another division would give other shares.", "zero_of_the_shifts": "The blank only adds HfO₂ to HfO₂, which should shift nothing, yet its vacuum step lies 0.26 ± 0.05 V from that of the stack with no layer, for an unknown cause. So the zero of these shifts is unsure by about that much, and those from the blank were mostly more negative than the measured ones. This layer's mean shift is negative from the blank and positive from the stack with no layer, so the calculation doesn't show which way it moves a threshold.", "threshold_shift_of_all_cells_V": {"mean": -0.12, "standard_error": 0.061, "cells": 127, "mean_from_the_stack_with_no_layer": 0.141}, "r2SCAN": {"vacuum_step_hafnia_less_silica_eV": -1.286, "slab_gap_eV": 4.18, "highest_filled_state_shares": {"O": 0.95, "Si": 0.0, "Hf": 0.04, "Zr": 0.01, "Y": 0.0}, "lowest_empty_state_shares": {"O": 0.4, "Si": 0.01, "Hf": 0.1, "Zr": 0.48, "Y": 0.01}, "threshold_shift_V": -0.543, "largest_force_left_eV_per_angstrom": 0.215, "dopants": {"Y": {"effective_coordination_number": 4.86, "oxygen_bond_angstrom": 2.24, "share_of_its_oxygens_on_Si": 0.5, "share_of_its_oxygens_on_Hf": 0.4}, "Zr": {"effective_coordination_number": 5.18, "oxygen_bond_angstrom": 2.073, "share_of_its_oxygens_on_Si": 0.37, "share_of_its_oxygens_on_Hf": 0.52}}, "Si_O_Si_bridges": 42, "oxygens_on_one_Si": 12, "O_O_bonds": 0}, "structure_from_the_learned_potentials": {"cell_angstrom": [10.5, 10.5, 29.0], "elements": "O O Si O O Si O O O O Si Si O Si O O Si Si Si O Si O O O Si Si O O O O Si Si O O O O Si O O O O O Si O Si Si O Si O O O O Si O O O O O O O O Si O Si Si Si O O Si O O O O O Hf O O O O O O Hf Hf Hf Hf O Hf Hf O O O O O O O Hf O Hf O O O O O O Hf O Hf Hf O O Hf O Hf O O O O O Hf Hf Hf O O Hf O O O Hf O O O Hf Hf O O Hf O O O O Hf Hf O O O O Zr Zr O Zr O Y Zr O O O O O Zr O Y O O Zr O O O", "tags": "10011100110111100111001010010100011010000001010000110001011001111111010121122121211112211111222221211221122211222122111111112222111221221211222211111111111111111111111", "positions_angstrom": [[2.433, 3.352, 11.723], [4.109, 6.675, 7.272], [1.584, 4.051, 7.796], [0.394, 8.433, 13.024], [3.636, 3.604, 13.909], [1.778, 2.875, 10.331], [2.352, 7.379, 5.519], [8.678, 5.124, 7.413], [6.849, 0.218, 12.104], [8.828, 3.776, 9.496], [1.629, 8.667, 6.24], [9.737, 4.75, 13.039], [2.239, 6.524, 12.669], [2.398, 8.078, 9.36], [0.47, 3.861, 13.639], [1.655, 8.47, 7.866], [7.398, 9.168, 8.329], [5.959, 7.64, 12.391], [10.33, 10.018, 13.028], [4.547, 1.012, 13.057], [3.836, 0.393, 6.097], [2.869, 3.189, 7.328], [4.979, 8.947, 12.217], [0.127, 3.354, 7.631], [5.482, 6.014, 14.924], [7.943, 5.652, 6.049], [7.91, 9.407, 5.229], [1.25, 7.69, 10.487], [6.96, 10.434, 7.408], [3.636, 6.953, 9.679], [5.672, 6.67, 7.692], [6.789, 10.482, 5.788], [5.194, 10.15, 5.547], [3.009, 9.532, 9.665], [4.161, 9.412, 16.308], [5.534, 3.272, 6.454], [0.908, 7.201, 12.026], [0.074, 8.82, 5.752], [6.182, 8.06, 8.388], [6.534, 6.389, 6.361], [7.602, 4.289, 5.176], [2.514, 9.981, 5.845], [3.943, 3.288, 6.098], [4.868, 0.527, 10.395], [9.007, 8.393, 5.954], [8.072, 0.087, 11.054], [3.984, 0.674, 7.703], [2.973, 6.073, 6.266], [8.116, 2.613, 7.079], [3.692, 1.853, 5.344], [0.27, 2.435, 10.715], [1.776, 4.197, 9.399], [9.042, 3.619, 7.927], [3.614, 4.779, 5.444], [7.008, 1.477, 5.143], [6.019, 6.919, 10.931], [8.846, 6.849, 5.402], [2.565, 1.632, 9.693], [8.887, 3.716, 12.096], [8.65, 8.45, 7.553], [5.913, 5.393, 8.66], [3.64, 0.474, 9.311], [8.296, 1.588, 10.542], [9.209, 2.877, 10.758], [5.222, 0.058, 11.949], [5.024, 6.013, 10.021], [10.275, 6.02, 12.128], [4.575, 4.772, 10.924], [7.038, 2.917, 5.913], [7.713, 9.612, 9.823], [1.665, 5.462, 7.017], [5.154, 6.426, 13.325], [0.494, 5.991, 23.85], [9.161, 3.912, 17.999], [2.629, 4.277, 19.722], [8.134, 7.732, 21.842], [5.414, 0.737, 22.037], [4.662, 2.016, 16.379], [8.179, 2.48, 23.796], [3.906, 9.428, 20.292], [0.489, 2.491, 23.856], [5.818, 9.701, 17.59], [2.632, 7.771, 19.805], [10.407, 5.841, 18.31], [5.33, 6.024, 18.548], [0.487, 9.494, 23.857], [6.886, 4.231, 23.423], [7.794, 7.952, 19.73], [9.227, 9.639, 20.147], [6.946, 0.975, 17.805], [6.83, 6.016, 19.897], [6.756, 2.529, 19.793], [8.134, 4.229, 21.838], [8.179, 9.477, 23.802], [5.414, 4.236, 22.033], [1.636, 7.742, 23.428], [0.164, 0.739, 22.04], [2.827, 0.659, 19.795], [2.884, 7.748, 21.841], [4.055, 2.439, 20.088], [9.141, 9.144, 16.557], [8.134, 0.728, 21.844], [5.414, 7.74, 22.035], [9.315, 2.465, 20.155], [5.28, 2.531, 18.354], [0.162, 7.741, 22.041], [4.298, 2.487, 22.323], [6.885, 7.732, 23.426], [7.842, 2.514, 15.499], [6.752, 9.973, 15.789], [1.634, 0.741, 23.431], [8.184, 5.976, 23.797], [9.55, 2.486, 22.325], [6.732, 9.695, 19.593], [5.738, 2.485, 23.85], [2.93, 9.493, 23.801], [4.315, 0.573, 18.342], [1.584, 9.546, 16.431], [7.924, 4.226, 19.672], [0.062, 9.24, 17.946], [0.217, 2.499, 18.621], [4.123, 4.28, 18.308], [1.518, 9.444, 19.458], [8.036, 0.779, 19.632], [2.885, 4.24, 21.837], [2.935, 5.992, 23.792], [2.932, 2.495, 23.799], [9.552, 5.986, 22.324], [3.792, 7.486, 18.15], [1.544, 6.057, 19.829], [4.105, 6.024, 20.207], [9.548, 9.488, 22.328], [6.883, 0.732, 23.428], [9.454, 7.68, 18.679], [5.741, 5.985, 23.847], [4.302, 5.988, 22.319], [9.404, 5.604, 20.103], [0.164, 4.236, 22.039], [6.607, 4.418, 17.834], [1.231, 4.192, 18.147], [1.639, 4.239, 23.426], [4.297, 9.489, 22.326], [5.736, 9.485, 23.854], [2.885, 0.746, 21.844], [9.447, 10.056, 11.674], [6.773, 6.631, 15.672], [7.946, 4.568, 16.075], [2.963, 0.675, 16.533], [8.766, 5.309, 14.198], [2.858, 7.859, 16.437], [7.325, 7.908, 13.136], [5.523, 2.388, 14.504], [3.48, 4.986, 12.54], [6.41, 7.778, 18.101], [6.0, 4.469, 14.958], [1.011, 0.616, 12.977], [4.076, 6.398, 15.639], [1.772, 1.206, 18.056], [1.791, 2.382, 13.54], [9.343, 10.261, 14.296], [8.53, 7.694, 14.929], [1.2, 7.354, 17.542], [1.956, 1.86, 15.381], [8.368, 0.532, 16.027], [9.291, 6.018, 16.571], [9.567, 0.803, 17.967], [1.52, 2.522, 20.131]]}, "structure_after_r2SCAN": {"cell_angstrom": [10.5, 10.5, 29.0], "elements": "O O Si O O Si O O O O Si Si O Si O O Si Si Si O Si O O O Si Si O O O O Si Si O O O O Si O O O O O Si O Si Si O Si O O O O Si O O O O O O O O Si O Si Si Si O O Si O O O O O Hf O O O O O O Hf Hf Hf Hf O Hf Hf O O O O O O O Hf O Hf O O O O O O Hf O Hf Hf O O Hf O Hf O O O O O Hf Hf Hf O O Hf O O O Hf O O O Hf Hf O O Hf O O O O Hf Hf O O O O Zr Zr O Zr O Y Zr O O O O O Zr O Y O O Zr O O O", "tags": "10011100110111100111001010010100011010000001010000110001011001111111010121122121211112211111222221211221122211222122111111112222111221221211222211111111111111111111111", "positions_angstrom": [[2.259, 3.427, 11.755], [4.109, 6.675, 7.272], [1.584, 4.051, 7.796], [0.625, 8.439, 12.919], [3.874, 3.188, 13.696], [1.849, 2.858, 10.306], [2.352, 7.379, 5.519], [8.678, 5.124, 7.413], [6.862, 0.09, 12.158], [8.819, 3.694, 9.501], [1.629, 8.667, 6.24], [10.031, 4.598, 13.1], [2.473, 6.533, 12.715], [2.435, 8.068, 9.351], [0.715, 3.756, 13.873], [1.655, 8.47, 7.866], [7.398, 9.168, 8.329], [6.199, 7.346, 12.371], [10.523, 9.975, 12.873], [4.464, 0.586, 12.995], [3.836, 0.393, 6.097], [2.869, 3.189, 7.328], [5.166, 8.624, 12.229], [0.127, 3.354, 7.631], [5.661, 5.41, 14.734], [7.943, 5.652, 6.049], [7.91, 9.407, 5.229], [1.346, 7.558, 10.471], [6.96, 10.434, 7.408], [3.754, 7.031, 9.672], [5.672, 6.67, 7.692], [6.789, 10.482, 5.788], [5.194, 10.15, 5.547], [2.905, 9.575, 9.679], [4.626, 8.869, 16.014], [5.534, 3.272, 6.454], [1.114, 7.141, 12.051], [0.074, 8.82, 5.752], [6.182, 8.06, 8.388], [6.534, 6.389, 6.361], [7.602, 4.289, 5.176], [2.514, 9.981, 5.845], [3.943, 3.288, 6.098], [4.984, 0.238, 10.349], [9.007, 8.393, 5.954], [8.113, 0.018, 11.094], [3.984, 0.674, 7.703], [2.973, 6.073, 6.266], [8.116, 2.613, 7.079], [3.692, 1.853, 5.344], [0.36, 2.221, 10.374], [1.813, 4.194, 9.388], [9.042, 3.619, 7.927], [3.614, 4.779, 5.444], [7.008, 1.477, 5.143], [6.206, 6.737, 10.871], [8.846, 6.849, 5.402], [2.87, 1.723, 9.811], [9.324, 3.564, 12.066], [8.65, 8.45, 7.553], [5.913, 5.393, 8.66], [3.708, 0.428, 9.32], [8.317, 1.556, 10.7], [9.366, 2.761, 10.687], [5.257, -0.278, 11.902], [5.048, 5.984, 10.019], [10.541, 5.923, 12.273], [4.484, 4.772, 10.902], [7.038, 2.917, 5.913], [7.713, 9.616, 9.823], [1.665, 5.462, 7.017], [5.453, 6.057, 13.207], [0.94, 5.437, 23.581], [9.584, 3.342, 17.752], [3.072, 3.735, 19.427], [8.58, 7.178, 21.572], [5.86, 0.183, 21.768], [5.041, 1.484, 16.078], [8.624, 1.926, 23.527], [4.382, 8.885, 19.992], [0.935, 1.937, 23.586], [6.152, 9.052, 17.491], [3.144, 7.19, 19.508], [10.845, 5.37, 18.043], [5.838, 5.479, 18.265], [0.933, 8.94, 23.588], [7.332, 3.678, 23.154], [8.379, 7.374, 19.48], [9.636, 9.093, 19.963], [7.199, 0.393, 17.604], [7.267, 5.404, 19.656], [7.193, 1.982, 19.55], [8.58, 3.676, 21.569], [8.624, 8.923, 23.533], [5.859, 3.683, 21.764], [2.082, 7.188, 23.158], [0.61, 0.185, 21.77], [3.182, 0.064, 19.525], [3.33, 7.194, 21.572], [4.498, 1.872, 19.818], [9.822, 8.706, 16.095], [8.58, 0.175, 21.574], [5.859, 7.186, 21.766], [9.777, 1.915, 19.901], [5.692, 1.967, 18.103], [0.608, 7.188, 21.772], [4.744, 1.933, 22.053], [7.331, 7.178, 23.157], [8.163, 2.007, 15.402], [7.29, 9.117, 15.82], [2.08, 0.188, 23.162], [8.629, 5.422, 23.527], [9.995, 1.932, 22.056], [7.183, 9.113, 19.403], [6.183, 1.931, 23.581], [3.376, 8.939, 23.532], [4.592, 0.05, 18.034], [2.1, 8.977, 16.0], [8.366, 3.662, 19.422], [0.662, 8.814, 17.537], [0.626, 1.938, 18.331], [4.543, 3.74, 18.022], [1.966, 8.813, 19.228], [8.419, 0.205, 19.424], [3.331, 3.686, 21.568], [3.381, 5.438, 23.522], [3.378, 1.941, 23.53], [9.997, 5.432, 22.055], [4.349, 6.99, 17.806], [2.001, 5.522, 19.546], [4.559, 5.489, 19.911], [9.993, 8.935, 22.059], [7.329, 0.178, 23.159], [10.025, 7.284, 18.366], [6.187, 5.431, 23.578], [4.748, 5.434, 22.05], [9.8, 5.192, 19.81], [0.609, 3.682, 21.77], [7.002, 3.794, 17.62], [1.633, 3.646, 17.9], [2.085, 3.685, 23.156], [4.743, 8.935, 22.057], [6.182, 8.931, 23.585], [3.33, 0.192, 21.575], [9.495, 9.928, 11.622], [6.68, 6.07, 15.782], [8.256, 3.974, 15.914], [3.383, 0.129, 16.232], [8.89, 5.031, 14.156], [3.316, 7.303, 16.082], [7.537, 7.614, 13.152], [5.763, 1.932, 14.159], [3.552, 4.855, 12.611], [6.984, 7.218, 17.949], [6.34, 3.947, 14.639], [1.186, 0.587, 12.686], [4.09, 5.613, 15.158], [1.979, 0.389, 17.769], [1.989, 2.195, 13.564], [9.625, 10.382, 14.148], [8.507, 7.237, 15.092], [1.707, 6.817, 17.221], [2.216, 1.414, 15.31], [8.712, 0.034, 15.925], [9.454, 5.531, 16.54], [9.86, 0.256, 17.742], [1.986, 1.93, 19.782]]}, "run_times": ["melt and quench of 2 cells with the learned potential PET-MAD, 64 runs (167 atoms): 2,131 to 6,857 s each on 4 vCPUs (AMD EPYC, Intel Xeon).", "r²SCAN relaxation, 127 runs (167 atoms): 118 to 1,053 s each on 16 vCPUs (AMD EPYC, Intel Xeon).", "HSE06 single point, 4 runs (167 atoms): 379 to 1,100 s each on 16 vCPUs (AMD EPYC)."]}